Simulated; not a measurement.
{"formula": "Rb2EuMgSb2", "space_group": "P-4m2", "property": "Bader charges", "method": {"name": "r²SCAN+rVV10, with Bader's analysis of the density", "program": "our DFT code", "known_error": "In our tests on over 100 crystals, our DFT code's and VASP's mean charges of an element differed by 0.01 e in the median, and by about 0.3 e at most, in perchlorates, where our DFT code's match a calculation with all the electrons."}, "notes": ["A Bader charge is not an oxidation state: in a salt it's usually smaller, and in an alloy it also counts how the atoms share the space.", "Our own script averages the atoms' charges, and gives any maximum of the density on a bond between two like atoms of a non-metal or metalloid to those atoms.", "The values leave out spin–orbit coupling.", "The remaining notes are on the crystal's structure and ground state.", "r²SCAN can make the volume of a compound of divalent Eu 5% too small.", "r²SCAN puts europium's filled 4f states too high, so the real gap may be much wider than r²SCAN's.", "The ground state's two gaps alone don't show whether spin–orbit coupling has inverted the bands.", "With spin–orbit coupling a gap in r²SCAN+rVV10 is usually too narrow, unless the bands are inverted, so it needn't be nearer the real one than the gap without.", "r²SCAN+rVV10 can choose the wrong magnetic order, or give one to a crystal that really has none."], "structure": {"cell": {"a": 5.161, "c": 8.558}, "sites": [["Rb", "2g", 0, 0.5, 0.3595], ["Eu", "1a", 0, 0, 0], ["Mg", "1b", 0.5, 0.5, 0], ["Sb", "2g", 0, 0.5, 0.7981]], "relaxed_in": "r²SCAN+rVV10", "starting_structure": "a calculated one from the Open Quantum Materials Database"}, "values": {"mean_charges_e": {"Rb": 0.73, "Eu": 1.2, "Mg": 1.41, "Sb": -2.03}, "mean_basin_volumes_Å3": {"Rb": 33.2, "Eu": 23.4, "Mg": 10.5, "Sb": 63.5}}, "ground_state": {"method": "r²SCAN+rVV10", "program": "our DFT code", "energy_above_hull_meV_per_atom": 19, "magnetic_order": "antiferromagnetic"}, "run_times": {"this_property": ["Our DFT code, r²SCAN+rVV10 single point with Bader charges (12 atoms, 96 k-points, spin-polarised): 23 s on 16 vCPUs (AMD EPYC)."]}}